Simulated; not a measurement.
{"formula": "CaCuO2", "space_group": "Cmmm", "property": "surface energy and band edges", "of": {"face": "(1 1 1)", "termination": "half a plane of O, with O at 0.65 Å and CaCu at 0.98 Å beneath it as cut"}, "method": {"name": "r²SCAN on a slab", "program": "dft", "known_error": "Magnets with a gap are untested, and on ten faces of other crystals ionisation energies were on average 0.8 eV too low in r²SCAN and 0.4 eV off in HSE06, and up to 1.7 and 1.1 too low."}, "notes": ["The slab was started in the crystal's magnetic order, and no other was tried at the face.", "The band edges are the crystal's own, and leave out the face's states in the gap.", "The moments are sizes, for each element's outermost atoms, however deep those lie. Each is within a sphere whose radius is about 0.4 of its atom's shortest bond, so a change in that bond at the face changes the value by that alone.", "The cut leaves half of one plane on each side, and a face that ends in a whole plane can have very different values.", "The cut breaks 22.5 Ca–O (2.43 to 2.55 Å) and 2.8 Cu–O (1.95 Å) bonds per nm², for the two new faces together.", "The slab's atoms weren't shaken in DFT, so any distortion that orders the orbitals at the face may have been missed. In our tests with a U on six faces whose ions have a choice of orbitals, shaking lowered two surface energies, by 12 and 23%.", "The slab is bare and stoichiometric. A learned potential (PET-OMat) chose its cut and starting positions, from which r²SCAN relaxed it, with its middle held. A reconstruction may have been missed.", "The remaining notes are on the crystal's structure and ground state.", "The crystal's relaxation began in space group P2_12_12 with 16 atoms in the primitive cell, and ended within 0.03 Å of the higher symmetry of space group Cmmm.", "A real form can lie above another if it is made at high pressure or temperature. DFT can also misrank two forms, as r²SCAN puts rutile above anatase, and hcp Co above bcc.", "r²SCAN can choose the wrong magnetic order, or give one to a crystal that really has none."], "caution": "Some of these results are doubtful; see the notes after them.", "structure": {"cell": {"a": 5.408, "b": 11.029, "c": 3.143}, "sites": [["Ca", "4i", 0, 0.1357, 0], ["Cu", "4j", 0, 0.3775, 0.5], ["O", "4f", 0.25, 0.25, 0.5], ["O", "4h", 0.2461, 0, 0.5]], "relaxed_in": "r²SCAN", "starting_structure": "a calculated one from the Materials Project", "slab": {"atoms": 192, "thickness_A": 15.8, "surface_cell": {"a": 12.28, "b": 12.51, "gamma": 112.4}}}, "values": {"surface_energy_J_per_m2": 0.98, "ionisation_energy_eV": 5.11, "electron_affinity_eV": 4.24, "gap_at_face_eV": 0.52, "filled_surface_states_above_valence_top_eV": 0.36, "tensile_surface_stress_averaged_over_directions_N_per_m": 1.1, "outer_atoms_move_out_from_slab_middle_A": {"O": -0.26}, "moment_within_spheres_of_topmost_atoms_μB": {"Cu": 0.05}, "their_moment_within_spheres_in_the_crystal_μB": {"Cu": 0.52}}, "ground_state": {"method": "r²SCAN", "program": "dft", "energy_above_hull_meV_per_atom": 57, "magnetic_order": "antiferromagnetic"}, "notes_on_the_results": {"notes": ["Relaxing moves O atoms by up to 1.2 Å, so the values are of a face that has rearranged, and may no longer end as it was cut.", "HSE06 wasn't run on this slab, and so gives no band edges, but it gives the crystal a gap of 2.89 eV.", "Another cut of this face gives 0.98 J/m², as the mean of its two sides.", "The remaining notes are on the crystal's structure and ground state.", "Another structure of this formula, one from the Materials Project in space group P4/mmm, lies 49 meV per atom below the crystal.", "Without a U, the gap in r²SCAN of a compound with moments on an open d shell can be several times too narrow."]}, "run_times": {"this_property": ["The learned potential PET-OMat, first guess at the structure, which DFT may not use (32 atoms): 9 s on 4 vCPUs (Intel Xeon).", "The learned potential PET-OMat, screening and relaxations of candidate slabs, 6 runs: from 7 s (at most 96 atoms) to 6.9 min (at most 96 atoms, 8 faces) on 16 vCPUs, summing to 18 min.", "r²SCAN single point, 6 runs (spin-polarised, cell with vacuum): from 4.2 min (192 atoms, 9 k-points) to 25 min (192 atoms, 27 k-points) on 32 vCPUs, summing to 69 min.", "r²SCAN single point, 10 runs (spin-polarised): from 17 s (32 atoms, 108 k-points) to 4.4 min (192 atoms, 9 k-points, cell with vacuum) on 16 vCPUs (AMD EPYC), summing to 14 min.", "r²SCAN relaxation in a fixed cell, 7 runs (spin-polarised, cell with vacuum): from 45 s (64 atoms, 10 k-points, 5 steps) to 11 min (128 atoms, 8 k-points, 6 steps) on 16 vCPUs (AMD EPYC), summing to 37 min.", "r²SCAN relaxation in a fixed cell, 2 runs (12 k-points, spin-polarised, cell with vacuum, 5 steps): 6.5 min (128 atoms) and 12 min (192 atoms) on 32 vCPUs (AMD EPYC).", "r²SCAN single point with band energies, 2 runs (192 atoms, spin-polarised, cell with vacuum): 14 min (9 k-points, bands at 14 k-points) and 44 min (27 k-points, bands at 10 k-points) on 32 vCPUs.", "r²SCAN single point with band energies, 2 runs (spin-polarised, cell with vacuum): 3.4 min (96 atoms, 18 k-points, bands at 18 k-points) and 12 min (192 atoms, 9 k-points, bands at 14 k-points) on 16 vCPUs (AMD EPYC).", "r²SCAN single point with band energies, 2 runs (16 atoms, bands at 1 k-point, spin-polarised): 10 s (48 k-points) and 16 s (135 k-points) on 4 vCPUs (AMD EPYC).", "HSE06 single point with band energies (16 atoms, 48 k-points, bands at 6 k-points, spin-polarised): 42 s on 16 vCPUs (AMD EPYC).", "HSE06 single point, unfinished (64 atoms, 6 k-points, spin-polarised, cell with vacuum): 13 h on 16 vCPUs (AMD EPYC).", "r²SCAN relaxation in a fixed cell, unfinished (128 atoms, 8 k-points, spin-polarised, cell with vacuum): 11 h on 16 vCPUs (AMD EPYC).", "Together these used 472 vCPU-hours.", "These runs were for 5 cuts of its faces together."]}}